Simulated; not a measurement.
{"formula": "Ca3Au9Ga2", "space_group": "Pnnm", "property": "relaxed structure and formation energy", "method": {"name": "r²SCAN", "program": "dft", "known_error": "On alloys and other crystals with few anions or none in our tests, it missed measured formation enthalpies by 0.05 eV per atom and volumes by 1.5% on average. Its competing phases and elements may have used any of our builds. Put on one zero, their energies agreed within 0.13 meV per atom in nine of ten, but about one magnetic run in fifty ended in another state."}, "notes": ["A learned potential took the relaxation's first steps, and DFT finished it. No distortion of lower symmetry was looked for, except any that an order of spins or orbitals brings, so the crystal may be unstable against one.", "The values with spin–orbit coupling rest on a further run, with no atom moved. All the others leave it out.", "The hull is built from a list of measured and predicted phases of these elements, in the same method. Most of those were relaxed by a learned potential and then loosely by DFT, which in a few left the potential's cell as it was.", "In our tests the cohesive energies of 22 transition metals missed by 0.4 eV per atom on average, and a compound carries its elements' errors in proportion.", "The states at the Fermi level are averaged over about 0.1 eV.", "A label such as Ca1 counts that element's sites, in the structure's order.", "The formation energy is relative to fcc Ca, fcc Au and α-Ga.", "Our list of phases has no other structure of this formula, so none was compared."], "structure": {"cell": {"a": 9.463, "b": 13.539, "c": 4.468}, "sites": [["Ca", "2a", 0, 0, 0], ["Ca", "4g", 0.0064, 0.3182, 0], ["Au", "2d", 0, 0.5, 0.5], ["Au", "4g", 0.2278, 0.5025, 0], ["Au", "4g", 0.2681, 0.1325, 0], ["Au", "4g", 0.2777, 0.8674, 0], ["Au", "4g", 0.3958, 0.3294, 0], ["Ga", "4g", 0.3421, 0.6835, 0]], "relaxed_in": "r²SCAN", "before_relaxation": {"source": "a guess, made by putting other elements into another crystal's structure, and relaxing or resizing it with learned potentials", "space_group": "Pnnm", "cell": {"a": 9.445, "b": 13.477, "c": 4.498}, "sites": [["Ca", "2a", 0, 0, 0], ["Ca", "4g", 0.0046, 0.314, 0], ["Au", "2d", 0, 0.5, 0.5], ["Au", "4g", 0.2203, 0.503, 0], ["Au", "4g", 0.2656, 0.1336, 0], ["Au", "4g", 0.2786, 0.8656, 0], ["Au", "4g", 0.3954, 0.3317, 0], ["Ga", "4g", 0.3433, 0.6805, 0]]}}, "values": {"formation_energy_eV_per_atom": -0.611, "energy_above_hull_meV_per_atom": 5, "cohesive_energy_eV_per_atom": 3.66, "band_gap_eV": 0.0, "states_at_fermi_level_per_eV_per_atom": 0.33, "unenhanced_sommerfeld_coefficient_mJ_per_K2_per_mol_of_atoms": 0.77, "density_g_per_cm3": 11.79, "volume_Å3_per_atom": 20.44, "magnetic_order": "none", "formation_energy_with_spin_orbit_eV_per_atom": -0.617, "band_gap_with_spin_orbit_eV": 0.0, "states_at_fermi_level_with_spin_orbit_per_eV_per_atom": 0.34, "dimensions_of_bonding": 3, "is_polar": false, "nearest_neighbours_Å": {"Au–Ga": 2.49, "Au–Au": 2.77, "Ca–Au": 3.1}, "neighbours": {"Ca1": "12 Au at 3.11 to 3.41 Å", "Ca2": "13 Au at 3.10 to 3.69 Å and 3 Ga (2 at 3.22 and 1 at 3.30 Å)", "Au1": "8 Au (2 at 2.77, 2 at 2.83 and 4 at 3.10 Å) and 4 Ca at 3.33 Å [cuboctahedron]", "Au2": "1 Ga at 2.68 Å, 7 Au at 2.83 to 3.10 Å and 4 Ca (1 at 3.26, 1 at 3.29 and 2 at 3.41 Å)", "Au3": "2 Ga at 2.56 Å (121° apart), 4 Au (1 at 2.83, 2 at 2.84 and 1 at 2.93 Å) and 4 Ca (1 at 3.11, 2 at 3.24 and 1 at 3.53 Å)", "Au4": "1 Ga at 2.56 Å, 5 Au (1 at 2.77, 2 at 2.82 and 2 at 2.89 Å) and 4 Ca (2 at 3.10, 1 at 3.18 and 1 at 3.68 Å) [1 more Au at 3.59 Å]", "Au5": "1 Ga at 2.49 Å, 4 Au (2 at 2.82, 1 at 2.83 and 1 at 2.93 Å) and 4 Ca (2 at 3.17 and 2 at 3.36 Å)", "Ga": "5 Au (1 at 2.49, 3 at 2.56 and 1 at 2.68 Å) and 3 Ca (2 at 3.22 and 1 at 3.30 Å)"}, "lowest_mixture_of_other_formulas": [{"formula": "CaAu3Ga", "space_group": "Pa-3", "share_of_atoms": 0.714, "formation_energy_eV_per_atom": -0.614, "structure_is_from": "the Materials Project"}, {"formula": "Ca2Au7", "space_group": "Cmcm", "share_of_atoms": 0.214, "formation_energy_eV_per_atom": -0.571, "structure_is_by_analogy": true}, {"formula": "CaAu2", "space_group": "Imma", "share_of_atoms": 0.071, "formation_energy_eV_per_atom": -0.763, "structure_is_from": "the Materials Project"}], "energy_above_that_mixture_meV_per_atom": 5}, "notes_on_the_results": {"notes": ["The relaxed crystal is itself among the listed phases, one built by analogy with a form of Ca₃Au₉Ge₂.", "No lower state came from starting with parallel spins."]}, "run_times": {"relaxation_and_ground_state": ["The learned potential PET-MAD, first guess at the structure, which DFT may not use (28 atoms): 13 s on 4 vCPUs (AMD EPYC).", "r²SCAN single point (28 atoms, 16 k-points, spin-polarised): 61 s on 4 vCPUs (Intel Xeon).", "r²SCAN single point, 4 runs (28 atoms): from 15 s (60 k-points, light settings) to 37 s (162 k-points) on 16 vCPUs (Intel Xeon), summing to 2.0 min.", "r²SCAN relaxation, 2 runs (28 atoms): 60 s (162 k-points, 4 steps) and 66 s (72 k-points, 5 steps) on 16 vCPUs (Intel Xeon).", "r²SCAN single point with band energies (28 atoms, 72 k-points, bands at 84 k-points): 57 s on 16 vCPUs (Intel Xeon).", "r²SCAN single point with density of states (28 atoms, 63 k-points, 504-point k-mesh for the density of states): 30 s on 16 vCPUs (AMD EPYC).", "r²SCAN+SOC single point with density of states (28 atoms, 63 k-points, 504-point k-mesh for the density of states): 6.2 min on 16 vCPUs (Intel Xeon).", "Together these used 3.2 vCPU-hours."]}}